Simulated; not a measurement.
{"formula": "Hf2ZrNi4As4", "space_group": "Pm", "property": "lattice thermal conductivity", "of": {"temperature_K": 600}, "method": {"name": "the phonons' Boltzmann equation with three-phonon, four-phonon and isotope scattering but none by electrons, and wave-like tunnelling between branches, on forces from r²SCAN", "program": "The DFT code, phono3py 4.13 and FourPhonon 1.3, with our own scripts for the force constants", "known_error": "In our test on six metals, against the lattice's part in published calculations that have the electrons' scattering, three came within 15% and three were about 2 to 4 times too high, and four carbides and nitrides that we checked for their high values were 4 to 9 times too high."}, "notes": ["Hf and Zr are ordered here on sites with like surroundings, over which a real sample may mix them at random. The conductivity is the ordered model's. Scattering by disorder is left out, so the disordered alloy's may be several times lower, above all where it mixes unlike masses.", "The conductivity is a mean over directions, for the perfect lattice as it is at 0 K, whether or not that survives to this temperature.", "The force constants were fitted to the forces in 142 randomly displaced supercells, without the long-range forces of Born charges, which need a gap.", "In r²SCAN the crystal has no gap, or one of under 0.1 eV. Heat that electrons carry, which is most of a good metal's, is left out, and so is their scattering of phonons. In our test, InAs, InSb and black phosphorus, whose calculated gaps are under 0.1 eV, came within 13% of their measured conductivities. Cu, TiC and θ-TaN came within 15% of the lattice's part in published calculations that have that scattering, but W was 4 times as high. Al was about 2 to 3.5 times as high as published even without it. TiN, HfN, TaC and NbC, which were checked for their high values, were 4 to 9 times as high as published lattice parts.", "The strongest bonds set the cubic forces' share, which says little of a loosely held atom.", "The carriers' medians are weighted by the heat that each mode carries, and that of the free path needn't be the product of the other two. These medians follow whichever modes still carry the heat, so more scattering can raise them.", "Branches are counted from the lowest at each wavevector.", "The phonons' mesh has 819 wavevectors, and a listed mode's share of the heat is that of all its equivalent wavevectors together. The modes nearest Γ also stand for the longer waves that the mesh misses, so their shares, and those of the lowest frequencies, depend on the mesh.", "Tunnelling between branches is in the conductivity, and is left out of the shares of the heat and of the medians.", "An element's sites are numbered in the order in which the structure lists them.", "The heat capacity and the diffusivity too are the vibrations' alone.", "The supercells' electrons are smeared by 0.2 eV, which weakens any anomaly that comes from the Fermi surface.", "Wavevectors q are in the reciprocal axes of the conventional cell.", "The values leave out spin–orbit coupling."], "values": {"conductivity_W_per_m_K": 2.1, "conductivity_by_axis_W_per_m_K": {"a": 1.6, "b": 2.6, "c": 2.2}, "isotopically_pure_conductivity_W_per_m_K": 2.1, "conductivity_in_100_nm_grains_W_per_m_K": 1.7, "conductivity_by_axis_within_one_100_nm_grain_W_per_m_K": {"a": 1.2, "b": 2.1, "c": 1.7}, "frequency_below_which_heat_is_carried_in_100_nm_grains_cm-1": {"50%": 57, "90%": 109}, "percent_of_heat_by_the_lowest_three_branches_in_100_nm_grains": 81, "lattice_thermal_diffusivity_mm2_per_s": 0.83, "isochoric_heat_capacity_MJ_per_m3_K": 2.56, "heat_carriers": {"median_free_path_nm": 20, "median_speed_km_per_s": 2.5, "median_lifetime_ps": 7.0, "percent_of_heat_capacity_that_carries_half_the_heat": 0.66}, "frequency_below_which_heat_is_carried_cm-1": {"50%": 49, "90%": 99}, "percent_of_heat_by_frequency_cm-1": {"0 to 20": 7, "20 to 40": 28, "40 to 60": 28, "60 to 80": 20, "80 to 100": 7, "100 to 120": 4, "120 to 140": 2, "over 140": 5}, "percent_of_heat_by_branch": {"1": 26, "2": 29, "3": 30, "4": 3, "5": 2, "6": 2, "7 to 33": 8}, "modes_that_carry_the_most_heat": [{"branch": 3, "at": "q = (0, 1/13, 0)", "equivalent_wavevectors": 2, "frequency_cm-1": 33, "speed_km_per_s": 4.7, "lifetime_ps": 26, "percent_of_heat": 3.5}, {"branch": 3, "at": "q = (0, 0, 1/7)", "equivalent_wavevectors": 2, "frequency_cm-1": 34, "speed_km_per_s": 5.0, "lifetime_ps": 24, "percent_of_heat": 3.5}, {"branch": 3, "at": "q = (1/9, 0, 0)", "equivalent_wavevectors": 2, "frequency_cm-1": 28, "speed_km_per_s": 4.7, "lifetime_ps": 23, "percent_of_heat": 2.4}, {"branch": 3, "at": "q = (0, 1/13, 1/7)", "equivalent_wavevectors": 4, "frequency_cm-1": 48, "speed_km_per_s": 4.8, "lifetime_ps": 10, "percent_of_heat": 2.4}, {"branch": 3, "at": "q = (1/9, 1/13, 0)", "equivalent_wavevectors": 4, "frequency_cm-1": 43, "speed_km_per_s": 4.6, "lifetime_ps": 9.3, "percent_of_heat": 1.8}, {"branch": 2, "at": "q = (0, 1/13, 0)", "equivalent_wavevectors": 2, "frequency_cm-1": 20, "speed_km_per_s": 2.9, "lifetime_ps": 34, "percent_of_heat": 1.7}, {"branch": 1, "at": "q = (1/9, 1/13, 0)", "equivalent_wavevectors": 4, "frequency_cm-1": 23, "speed_km_per_s": 2.6, "lifetime_ps": 26, "percent_of_heat": 1.7}, {"branch": 2, "at": "q = (0, 0, 1/7)", "equivalent_wavevectors": 2, "frequency_cm-1": 19, "speed_km_per_s": 2.8, "lifetime_ps": 34, "percent_of_heat": 1.6}], "heat_capacity_weighted_anharmonic_linewidth_percent_of_frequency": 2.8, "cubic_forces_at_classical_thermal_displacements_percent_of_harmonic": 23, "four_phonon_percent_of_heat_carrying_phonons_scattering": 7, "tunnelling_percent_of_conductivity": 10}, "structure": {"cell": {"a": 6.415, "b": 3.8, "c": 7.185, "beta": 89.96}, "sites": [["Hf", "1a", 0, 0, 0], ["Hf", "1b", 0.0497, 0.5, 0.6231], ["Zr", "1a", 0.5085, 0, 0.1362], ["Ni", "1a", 0.382, 0, 0.7559], ["Ni", "1a", 0.9111, 0, 0.3747], ["Ni", "1b", 0.1633, 0.5, 0.2535], ["Ni", "1b", 0.6824, 0.5, 0.8728], ["As", "1a", 0.289, 0, 0.4406], ["As", "1a", 0.753, 0, 0.6832], ["As", "1b", 0.2964, 0.5, 0.935], ["As", "1b", 0.7893, 0.5, 0.2118]], "relaxed_in": "r²SCAN", "starting_structure": "a calculated one from the Open Quantum Materials Database"}, "ground_state": {"method": "r²SCAN", "program": "dft", "energy_above_hull_meV_per_atom": 18, "magnetic_order": "none"}, "notes_on_the_results": {"notes": ["The conductivity would be 7% higher without four-phonon scattering, and unchanged in the relaxation-time approximation.", "Our own correction for the longest sound waves, which phono3py's mesh samples poorly, gives 13% of the conductivity.", "The grains' walls are taken to scatter every phonon. The conductivity in grains includes 0.21 W/(m K) of tunnelling, which was calculated again with the walls' scattering added to the modes' widths. The values by axis within one grain include tunnelling.", "Tunnelling isn't calculated again for the mean values without four-phonon scattering and with one isotope of each element, but is held at 0.21 W/(m K).", "By the fitted force constants, the lowest optical mode at Γ is 92 cm⁻¹, moving the atoms mostly along c, with 40% of its kinetic energy on As (17% on As4 and 10% on As2), 35% on Hf (26% on Hf1), 13% on Zr and 12% on Ni; and the lowest mode of the waves that double the cell, at q = (1/2, 0, 0), is 49 cm⁻¹, moving the atoms mostly along c, with 50% of its kinetic energy on Hf (27% on Hf1 and 23% on Hf2), 28% on As (10% on As4) and 18% on Ni. A mode can be low because its atoms are heavy, so these shares needn't show which atom is held most loosely.", "A separate calculation of its harmonic spectrum, by frozen waves, found no imaginary mode at its own wavevectors."]}, "run_times": {"this_property": ["Drawing of randomly displaced supercells: 2 s on 4 vCPUs (Intel Xeon).", "r²SCAN single point, 146 runs: from 23 s (33 atoms, 36 k-points) to 3.1 min (55 atoms, 4×4×4 k-mesh) on 16 vCPUs, summing to 2.5 h.", "phono3py and FourPhonon, phonon Boltzmann transport with three-phonon scattering and randomly sampled four-phonon processes, after a fit of force constants to given forces (11 atoms, 819 three-phonon q-points): 6.9 min on 16 vCPUs (AMD EPYC).", "Together these used 43 vCPU-hours."]}}